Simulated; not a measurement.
{"formula": "Mn2CrGeSe6", "space_group": "R3", "property": "relaxed structure and formation energy", "method": {"name": "r²SCAN", "program": "dft", "known_error": "On magnetic metals in our tests, it missed measured formation enthalpies by 0.08 eV per atom and volumes by 2% on average. Its competing phases and elements may have used one too. Put on one zero, their energies agreed within 0.13 meV per atom in nine of ten, but about one magnetic run in fifty ended in another state."}, "notes": ["A learned potential took the relaxation's first steps, and DFT finished it. No distortion of lower symmetry was looked for, except any that an order of spins or orbitals brings, so the crystal may be unstable against one.", "The hull is built from a list of measured and predicted phases of these elements, in the same method. Most of those were relaxed by a learned potential and then loosely by DFT, which in a few left the potential's cell as it was.", "In our tests the cohesive energies of 22 transition metals missed by 0.4 eV per atom on average, and a compound carries its elements' errors in proportion.", "The states at the Fermi level are averaged over about 0.1 eV.", "A label such as Mn1 counts that element's sites, in the structure's order.", "Our list of phases has no other structure of this formula, so none was compared.", "Without a U, r²SCAN can turn an insulating sulfide or selenide with moments into a metal, as r²SCAN did GaV₄S₈ in our tests, though most such metals had no gap in HSE06 either.", "r²SCAN can give a metal moments that are too large, or that the real one lacks, and can choose the wrong order."], "structure": {"cell": {"a": 6.499, "c": 17.429}, "sites": [["Mn", "3a", 0, 0, 0], ["Mn", "3a", 0, 0, 0.4942], ["Cr", "3a", 0, 0, 0.6869], ["Ge", "3a", 0, 0, 0.1939], ["Se", "9b", -0.0014, 0.6844, 0.0898], ["Se", "9b", 0.0229, 0.3757, 0.2588]], "relaxed_in": "r²SCAN", "before_relaxation": {"source": "a calculated one from the Alexandria database", "space_group": "R3", "cell": {"a": 6.516, "c": 17.322}, "sites": [["Mn", "3a", 0, 0, 0], ["Mn", "3a", 0, 0, 0.4946], ["Cr", "3a", 0, 0, 0.6876], ["Ge", "3a", 0, 0, 0.1943], ["Se", "9b", 0.0026, 0.684, 0.0891], ["Se", "9b", 0.022, 0.3819, 0.259]]}}, "values": {"formation_energy_eV_per_atom": -0.592, "energy_above_hull_meV_per_atom": 108, "cohesive_energy_eV_per_atom": 3.49, "band_gap_eV": 0.0, "states_at_fermi_level_per_eV_per_atom": 0.26, "unenhanced_sommerfeld_coefficient_mJ_per_K2_per_mol_of_atoms": 0.61, "density_g_per_cm3": 5.54, "volume_Å3_per_atom": 21.25, "magnetic_order": "ferromagnetic", "kind_of_order_is_decided_in_this_method": true, "net_moment_μB_per_formula_unit": 10.32, "dimensions_of_bonding": 3, "is_polar": true, "nearest_neighbours_Å": {"Cr–Se": 2.53, "Mn–Se": 2.55, "Ge–Se": 2.63}, "neighbours": {"Mn1": "6 Se (3 at 2.55 and 3 at 2.58 Å) [MnSe₆ octahedron, angles 84 to 96°]", "Mn2": "6 Se (3 at 2.56 and 3 at 2.60 Å) [MnSe₆ octahedron, angles 81 to 98°]", "Cr": "6 Se (3 at 2.53 and 3 at 2.56 Å) [CrSe₆ octahedron, angles 83 to 99°]", "Ge": "6 Se (3 at 2.63 and 3 at 2.73 Å) [GeSe₆ octahedron, angles 81 to 103°]", "Se1": "1 Cr at 2.53 Å, 2 Mn at 2.56 and 2.58 Å and 1 Ge at 2.73 Å", "Se2": "2 Mn at 2.55 and 2.60 Å, 1 Cr at 2.56 Å and 1 Ge at 2.63 Å"}, "shortest_distances_of_other_pairs_Å": {"Mn–Cr": 3.36, "Mn–Ge": 3.38}, "lowest_mixture_of_other_formulas": [{"formula": "MnCr2Se4", "space_group": "Fd-3m", "share_of_atoms": 0.35, "formation_energy_eV_per_atom": -0.9, "structure_is_by_analogy": true}, {"formula": "GeSe2", "space_group": "P2_1/c", "share_of_atoms": 0.3, "formation_energy_eV_per_atom": -0.317, "structure_is_from": "the Materials Project"}, {"formula": "MnSe", "space_group": "F-43m", "share_of_atoms": 0.2, "formation_energy_eV_per_atom": -0.94, "structure_is_from": "the Materials Project"}, {"formula": "MnSe2", "space_group": "P-3m1", "share_of_atoms": 0.15, "formation_energy_eV_per_atom": -0.675, "structure_is_by_analogy": true}], "energy_above_that_mixture_meV_per_atom": 108}, "notes_on_the_results": {"notes": ["Through its 6 Se, Mn1 shares a face with 1 Ge, edges with 3 Cr, and corners with 6 Mn (Mn–Se–Mn 132 to 138°) and 3 Ge. Through its 6 Se, Mn2 shares a face with 1 Cr, edges with 3 Ge, and corners with 6 Mn (Mn–Se–Mn 132 to 138°) and 3 Cr. Through its 6 Se, Cr shares a face with 1 Mn, edges with 3 Mn, and corners with 3 Mn and 6 Ge. Through its 6 Se, Ge shares a face with 1 Mn, edges with 3 Mn, and corners with 3 Mn and 6 Cr.", "The formation energy is relative to antiferromagnetic δ-Mn (lower in r²SCAN than its usual form), antiferromagnetic bcc Cr, diamond Ge and trigonal Se.", "The MnSe in the mixture lies 40 meV per atom below its usual form, which is in space group Fm-3m (COD 1541251).", "The MnSe₂ in the mixture lies 46 meV per atom below a measured form, which is in space group Pa-3 (COD 1010097).", "It has no gap, as the valence and conduction bands overlap, by at least 0.63 eV."]}, "run_times": {"relaxation_and_ground_state": ["The learned potential PET-OMat, first guess at the structure, which DFT may not use (10 atoms): 9 s on 4 vCPUs (AMD EPYC).", "r²SCAN single point (10 atoms, 4×4×4 k-mesh, spin-polarised): 21 s on 4 vCPUs (AMD EPYC).", "r²SCAN single point, 18 runs (spin-polarised): from 10 s (10 atoms, 6×6×6 k-mesh, light settings) to 2.7 min (20 atoms, 224 k-points) on 16 vCPUs (AMD EPYC), summing to 9.6 min.", "r²SCAN relaxation, 2 runs (spin-polarised, 5 steps): 32 s (10 atoms, 6×6×6 k-mesh) and 96 s (20 atoms, 108 k-points) on 16 vCPUs (AMD EPYC).", "r²SCAN single point with band energies, 2 runs (10 atoms, 432 k-points, spin-polarised): 27 s (bands at 23 k-points) and 53 s (bands at 172 k-points) on 16 vCPUs (AMD EPYC).", "Together these used 3.5 vCPU-hours."]}}